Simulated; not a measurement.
{"formula": "SrMg2BiSb", "space_group": "P3m1", "property": "infrared spectrum", "method": {"name": "r²SCAN+rVV10, from the harmonic vibrations at Γ and the Born charges, with the response to a field in r²SCAN", "program": "dft", "known_error": "In our tests of r²SCAN on 200 measured infrared and Raman lines of 41 crystals, half of the frequencies were within 1.6% and nine in ten within 7%, soft ones worst, but no intensity was compared with a measurement."}, "notes": ["By symmetry, the optical modes are 4A1 + 4E, seen in both Raman and infrared spectra.", "Only a few kinds of bond are examined in naming a mode's motion, so it may also stretch others.", "The lines are at their harmonic, transverse frequencies. Stability away from Γ wasn't calculated. Intensities are areas, averaged over directions and for a mole of the formula as it's written. A relative one has the largest as 100. Brackets give the direction of the field that is absorbed. Only the main shares of the kinetic energy are given.", "The values leave out spin–orbit coupling.", "The remaining notes are on the crystal's structure and ground state.", "Without spin–orbit coupling, the gap in r²SCAN+rVV10 of a compound of Pb, Bi or Po can be far wider than the real one, as it is in PbTe and Bi₂Te₃.", "With spin–orbit coupling a gap in r²SCAN+rVV10 is usually too narrow, so it needn't be nearer the real one than the gap without."], "structure": {"cell": {"a": 4.753, "c": 7.875}, "sites": [["Sr", "1a", 0, 0, 0], ["Mg", "1b", "1/3", "2/3", 0.3668], ["Mg", "1c", "2/3", "1/3", 0.6203], ["Bi", "1b", "1/3", "2/3", 0.743], ["Sb", "1c", "2/3", "1/3", 0.2532]], "relaxed_in": "r²SCAN+rVV10", "starting_structure": "a calculated one from the Open Quantum Materials Database"}, "values": {"infrared_active_lines": 8, "strongest_line_cm-1": 210, "its_intensity_km_per_mol": 707, "total_intensity_km_per_mol": 1260, "highest_polar_longitudinal_frequency_cm-1": 257, "lines": [{"frequency_cm-1": 67, "symmetry": "E (⊥ c)", "relative_intensity": 0, "raman_active": true, "kinetic_energy": "Sb 45%, Bi 43%"}, {"frequency_cm-1": 102, "symmetry": "E (⊥ c)", "relative_intensity": 19, "raman_active": true, "kinetic_energy": "Sr 78%"}, {"frequency_cm-1": 104, "symmetry": "A1 (∥ c)", "relative_intensity": 2, "raman_active": true, "kinetic_energy": "Bi 52%, Sb 33%"}, {"frequency_cm-1": 123, "symmetry": "A1 (∥ c)", "relative_intensity": 30, "raman_active": true, "kinetic_energy": "Sr 63%, Sb 36%"}, {"frequency_cm-1": 210, "symmetry": "E (⊥ c)", "relative_intensity": 100, "raman_active": true, "kinetic_energy": "Mg 86%", "motion": "stretches Mg–Bi and Mg–Sb"}, {"frequency_cm-1": 214, "symmetry": "A1 (∥ c)", "relative_intensity": 0, "raman_active": true, "kinetic_energy": "Mg 98%", "motion": "stretches Mg–Bi and Mg–Sb"}, {"frequency_cm-1": 228, "symmetry": "E (⊥ c)", "relative_intensity": 1, "raman_active": true, "kinetic_energy": "Mg 91%", "motion": "stretches Mg–Sb and Mg–Bi"}, {"frequency_cm-1": 242, "symmetry": "A1 (∥ c)", "relative_intensity": 25, "raman_active": true, "kinetic_energy": "Mg 88%", "motion": "stretches Mg–Sb and Mg–Bi"}]}, "ground_state": {"method": "r²SCAN+rVV10", "program": "dft", "energy_above_hull_meV_per_atom": 2, "magnetic_order": "none"}, "notes_on_the_results": {"notes": ["The Born charges, as means over directions and each element's atoms, are 2.47 for Sr, 1.72 for Mg, −2.82 for Bi and −3.08 for Sb."]}, "run_times": {"this_property": ["r²SCAN+rVV10 finite-difference Γ-point phonons with their ground state (5 atoms, 144 k-points): 27 s on 16 vCPUs (AMD EPYC).", "r²SCAN DFPT permittivity and Born charges with their ground state (5 atoms, 144 k-points, 847-point k-mesh for the density and further k-points of its own for the field's response): 1.7 min on 4 vCPUs (AMD EPYC).", "Together these used 14 vCPU-minutes."]}}